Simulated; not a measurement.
{"material": "amorphous Hf₇₄Y₁₅Ti₁₁ oxide", "nominal_atomic_percent": {"Hf": 25.3, "O": 65.81, "Ti": 3.76, "Y": 5.13}, "how_its_cells_were_made": "The learned potential PET-MAD-S 1.6 cooled 6 melts of about 100 atoms (starting temperature 4100 to 4500 K) at 90 to 290 K/ps, with its pressure corrected to DFT's, to 45% of their starting temperature, and then to 300 K in a few ps. VASP, in r²SCAN+rVV10 without spin, then relaxed each glass's atoms and volume at 0 K. Springs kept the hot anions from pairing. So fast a quench leaves more disorder than a real glass has, and the composition may really crystallise or unmix.", "cell": "Number 2 of 6. One cell's values scatter about the glass's.", "atoms_in_the_cell": {"Hf": 26, "O": 66, "Ti": 4, "Y": 4}, "structure": {"method": "A learned potential's quench, last relaxed in r²SCAN+rVV10 by our DFT code.", "cubic_cell_side_angstrom": 10.682, "positions_angstrom": {"Hf": [[8.38, 9.58, 2.13], [9.68, 3.4, 4.26], [7.59, 5.37, 6.77], [2.79, 8.03, 5.42], [9.78, 7.08, 3.81], [5.66, 8.38, 7.51], [2.74, 5.84, 7.81], [5.93, 4.19, 2.26], [3.69, 10.62, 9.97], [2.27, 5.05, 2.97], [3.49, 2.01, 3.03], [9.69, 4.72, 1.39], [1.63, 3.32, 6.17], [1.28, 7.71, 1.3], [5.81, 2.57, 7.77], [8.67, 9.52, 6.5], [1.02, 8.62, 9.07], [6.33, 7.84, 4.0], [0.96, 1.03, 8.58], [3.43, 0.49, 5.99], [4.74, 5.29, 5.14], [6.49, 0.99, 4.4], [4.46, 7.42, 0.22], [9.09, 1.96, 6.95], [10.67, 4.74, 9.01], [0.59, 10.1, 3.66]], "O": [[3.89, 0.25, 1.33], [10.12, 2.93, 2.31], [10.64, 2.11, 5.49], [10.45, 8.6, 2.47], [8.06, 2.18, 3.77], [9.74, 0.38, 2.41], [4.2, 6.85, 6.61], [9.0, 6.83, 5.69], [7.43, 9.28, 8.27], [0.71, 5.18, 6.81], [0.99, 4.2, 4.3], [7.96, 0.63, 5.85], [2.8, 2.18, 4.86], [3.02, 6.3, 4.31], [5.32, 1.36, 6.15], [8.08, 9.11, 0.27], [9.18, 5.53, 10.4], [6.85, 8.77, 5.87], [2.23, 8.89, 2.77], [5.97, 4.02, 6.22], [10.01, 8.34, 7.82], [0.41, 10.48, 10.05], [1.82, 7.67, 7.23], [3.99, 6.07, 9.38], [1.18, 6.4, 9.16], [5.12, 8.47, 1.82], [3.26, 4.48, 6.31], [8.69, 3.79, 6.04], [4.05, 4.09, 3.5], [7.21, 0.6, 1.41], [6.46, 6.39, 5.44], [7.07, 4.21, 8.55], [2.35, 10.15, 8.45], [7.58, 1.76, 8.25], [10.57, 7.95, 10.61], [2.35, 1.64, 10.09], [10.49, 2.78, 8.22], [4.14, 9.4, 6.63], [5.76, 5.92, 3.21], [4.35, 0.29, 4.0], [6.27, 6.51, 0.02], [1.94, 9.95, 5.22], [1.68, 0.86, 2.8], [7.77, 3.77, 1.5], [4.61, 3.73, 8.81], [0.74, 7.36, 4.99], [4.91, 8.88, 9.49], [0.5, 3.94, 0.16], [2.34, 1.68, 7.22], [5.07, 4.25, 0.54], [5.2, 0.97, 9.2], [9.14, 1.74, 0.1], [8.05, 7.69, 2.91], [9.27, 5.87, 7.93], [6.54, 6.62, 8.15], [5.6, 2.29, 2.98], [6.85, 9.9, 3.53], [9.65, 9.34, 4.75], [4.44, 8.45, 4.23], [2.6, 8.59, 10.62], [2.88, 6.28, 1.3], [10.03, 0.24, 7.48], [9.1, 5.18, 3.42], [2.42, 3.24, 1.81], [1.97, 4.06, 8.52], [0.44, 6.06, 2.26]], "Ti": [[8.4, 1.92, 1.73], [5.79, 5.12, 9.49], [10.61, 6.85, 6.72], [3.98, 9.59, 2.7]], "Y": [[2.98, 3.82, 10.41], [0.65, 1.6, 1.01], [7.4, 0.26, 9.86], [8.37, 7.44, 9.6]]}}, "density": {"method": "The volume that VASP's r²SCAN+rVV10 gave after the learned potential's quench.", "known_error": "It was 4% from the measured density (root mean square) in 45 oxide glasses and dense films.", "g_per_cm3": 8.51}, "thermal_conductivity": {"method": "Calculated by the harmonic theory of Allen and Feldman, in r²SCAN+rVV10 without spin, by our plane-wave PAW DFT code. That relaxed the cell's atoms again at its volume, to 0.003 eV/Å, and found its force constants by perturbation theory, at 500 eV and Γ. They were interpolated to 4×4×4 wavevectors, with the long-ranged forces of the Born charges. A mode's diffusivity sums its couplings to the others by the heat flux, and we gave that sum's delta function a Gaussian's standard deviation of 1.1 meV, which is four spacings of the lower half of the modes. The modes have Bose–Einstein statistics, and the structure is frozen at every temperature. Anharmonicity, the long free paths of sound waves, any electrons' heat and a film's interfaces are left out.", "known_error": "It usually reads low, and it failed its check on films. For about 55 bulk oxide glasses at room temperature, it gave a median 0.8 of the measured value, and 0.65 to 1.1 for eight in ten. About a quarter of those were measured as diffusivities, which we multiplied by our own heat capacities. For 19 oxide and nitride films the median was 0.8 too, but that range was 0.5 to 1.6, and it predicted the changes between one laboratory's films no better than assuming none. In–Zn and In–Ga–Zn oxides read 0.45 to 0.75, and no oxide of Hf or Zr could be checked. Other temperatures are nearly unchecked, and the cold values can be much lower still, as Si₃N₄'s was at 100 K.", "at_300_k_w_per_m_k": 0.893, "along_x_y_and_z_at_300_k_w_per_m_k": [0.852, 0.942, 0.886], "by_temperature_w_per_m_k": {"100 K": 0.424, "150 K": 0.596, "200 K": 0.728, "250 K": 0.824, "300 K": 0.893, "400 K": 0.98, "500 K": 1.03, "600 K": 1.06}}, "dielectric_response": {"method": "Perturbation theory in r²SCAN+rVV10 by our DFT code, on a shifted 2×2×2 mesh, with the ions' part from the harmonic modes at Γ. One soft mode can dominate that part in a cell.", "known_error": "These weren't themselves checked against measurements. In 356 oxide cells both constants were a median 2% above those of a method in VASP, whose static constant erred by about 25% against measured oxides. That one was 1.6 to 1.8 times too high for five of nine films with much La or Zr, and only 0.4 to 0.6 of the four highest measured constants, those of Nb₂O₅, SrTa₂O₆, LaLuO₃ and a bismuth borate.", "electronic_dielectric_constant": 4.47, "static_dielectric_constant": 19.5, "mean_born_charges_e": {"Hf": 5.04, "O": -2.5, "Ti": 4.55, "Y": 4.01}}, "notes_on_the_results": {"remarks": ["3 of the 6 melts showed Bragg peaks at first, and ended amorphous only when cooled again, faster."]}, "run_times": ["r²SCAN+rVV10 relaxation, perturbation theory with a field and Allen–Feldman sums in our DFT code (100 atoms): 742 s on 16 vCPUs (AMD EPYC)."]}